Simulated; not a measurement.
{"formula": "Fe10O11", "space_group": "P-1", "property": "relaxed structure and formation energy", "method": {"name": "r²SCAN+U (U = 2.5 eV on Fe)", "program": "dft", "known_error": "On oxides and halides with a U in our tests, it missed measured formation enthalpies by 0.03 eV per atom and volumes by 1% on average. Its competing phases and elements may have used one too. Put on one zero, their energies agreed within 0.13 meV per atom in nine of ten, but about one magnetic run in fifty ended in another state."}, "notes": ["A learned potential took the relaxation's first steps, and DFT finished it. No distortion of lower symmetry was looked for, except any that an order of spins or orbitals brings, so the crystal may be unstable against one.", "The hull is built from a list of measured and predicted phases of these elements, in the same method. Most of those were relaxed by a learned potential and then loosely by DFT, which in a few left the potential's cell as it was.", "The energies of the metals with a U, and of O₂, F₂ and Cl₂, each have a shift that is fitted to measured formation enthalpies.", "A label such as Fe1 counts that element's sites, in the structure's order.", "The formation energy is relative to Fe's fitted energy and O₂'s fitted energy.", "The relaxed crystal is itself among the listed phases, one from the Materials Project.", "In our tests on oxides, the gap in r²SCAN with a U missed measured ones by 0.5 eV on average, and was about as often too wide as too narrow.", "r²SCAN+U can choose the wrong magnetic order, or give one to a crystal that really has none."], "caution": "Some of these results are doubtful; see the notes after them.", "structure": {"cell": {"a": 6.68, "b": 6.841, "c": 10.635, "alpha": 97.2, "beta": 103.52, "gamma": 108.25}, "sites": [["Fe", "1a", 0, 0, 0], ["Fe", "1b", 0, 0, 0.5], ["Fe", "2i", 0.082, 0.4416, 0.1353], ["Fe", "2i", 0.0914, 0.4642, 0.6416], ["Fe", "2i", 0.1675, 0.9157, 0.2763], ["Fe", "2i", 0.2627, 0.3609, 0.4033], ["Fe", "2i", 0.2736, 0.3484, 0.91], ["Fe", "2i", 0.3529, 0.8157, 0.5495], ["Fe", "2i", 0.369, 0.8248, 0.0515], ["Fe", "2i", 0.4429, 0.2581, 0.6867], ["Fe", "2i", 0.4694, 0.2695, 0.1853], ["O", "2i", 0.027, 0.7178, 0.5485], ["O", "2i", 0.0629, 0.739, 0.0756], ["O", "2i", 0.1321, 0.1843, 0.7024], ["O", "2i", 0.1514, 0.171, 0.1971], ["O", "2i", 0.2378, 0.6537, 0.3366], ["O", "2i", 0.2265, 0.608, 0.8395], ["O", "2i", 0.3184, 0.0856, 0.4675], ["O", "2i", 0.3456, 0.1189, 0.9941], ["O", "2i", 0.397, 0.5294, 0.1183], ["O", "2i", 0.428, 0.5547, 0.6224], ["O", "2i", 0.4785, 0.0094, 0.2516]], "relaxed_in": "r²SCAN+U (U = 2.5 eV on Fe)", "before_relaxation": {"source": "a calculated one from the Materials Project", "space_group": "P-1", "cell": {"a": 6.81, "b": 6.893, "c": 10.757, "alpha": 96.91, "beta": 104, "gamma": 108.14}, "sites": [["Fe", "1a", 0, 0, 0], ["Fe", "1b", 0, 0, 0.5], ["Fe", "2i", 0.0826, 0.4426, 0.1373], ["Fe", "2i", 0.0937, 0.4706, 0.6416], ["Fe", "2i", 0.1683, 0.9124, 0.2704], ["Fe", "2i", 0.2621, 0.3607, 0.4064], ["Fe", "2i", 0.275, 0.3489, 0.9087], ["Fe", "2i", 0.3572, 0.8195, 0.549], ["Fe", "2i", 0.369, 0.8219, 0.0469], ["Fe", "2i", 0.4447, 0.2594, 0.6849], ["Fe", "2i", 0.4661, 0.2732, 0.186], ["O", "2i", 0.0389, 0.7194, 0.5602], ["O", "2i", 0.0521, 0.7334, 0.0787], ["O", "2i", 0.1272, 0.1971, 0.6983], ["O", "2i", 0.1599, 0.1787, 0.2057], ["O", "2i", 0.2353, 0.6517, 0.3379], ["O", "2i", 0.2419, 0.6243, 0.853], ["O", "2i", 0.317, 0.0843, 0.4664], ["O", "2i", 0.3268, 0.1096, 0.9964], ["O", "2i", 0.4041, 0.5321, 0.1201], ["O", "2i", 0.423, 0.5543, 0.6213], ["O", "2i", 0.4712, 0, 0.2452]]}}, "values": {"formation_energy_eV_per_atom": -1.472, "energy_above_hull_meV_per_atom": 41, "band_gap_eV": 1.21, "density_g_per_cm3": 5.57, "volume_Å3_per_atom": 10.44, "magnetic_order": "antiferromagnetic", "kind_of_order_is_decided_in_this_method": true, "net_moment_μB_per_formula_unit": 0.0, "dimensions_of_bonding": 3, "is_polar": false, "nearest_neighbours_Å": {"Fe–O": 1.98}, "neighbours": {"Fe1, Fe2, Fe4, Fe7 and Fe8": "6 O at 2.03 to 2.23 Å [FeO₆ octahedron, angles 81 to 103°]", "Fe3, Fe6, Fe9 and Fe10": "6 O at 2.01 to 2.35 Å [FeO₆ octahedron, uneven bonds, angles 82 to 102°]", "Fe5 and Fe11": "6 O at 1.98 to 2.15 Å [FeO₆ octahedron, angles 83 to 103°]", "O1, O3, O6, O8 and O11": "5 Fe at 1.98 to 2.34 Å", "O2, O5, O7, O9 and O10": "6 Fe at 2.03 to 2.35 Å", "O4": "5 Fe at 2.05 to 2.23 Å"}, "shortest_distances_of_other_pairs_Å": {"Fe–Fe": 2.92}, "lowest_mixture_of_other_formulas": [{"formula": "Fe3O4", "space_group": "Imma", "share_of_atoms": 0.917, "formation_energy_eV_per_atom": -1.65, "structure_is_from": "the Materials Project"}, {"formula": "Fe", "share_of_atoms": 0.083}], "energy_above_that_mixture_meV_per_atom": 41}, "notes_on_the_results": {"notes": ["Through its 6 O, each Fe shares edges with 10 to 11 Fe, and corners with 4 to 6 Fe (Fe–O–Fe 166 to 178°).", "Another structure of this formula, one from the Materials Project in space group P-1 too, lies 4 meV per atom above the crystal, which counts as a tie, and has nearly the same volume.", "The lowest calculated mixture of competing phases rests on the fitted energy of Fe, with which that metal's compounds are usually off by 0.1 eV for each of its atoms, and seldom by over 0.3. Alloys and other metal-rich compounds of Fe are left out in r²SCAN+U, and one of them might lower the mixture.", "Occupations of the d shells' natural orbitals, out of 1 for each spin, with U = 2.5 eV on Fe: Fe1, majority 1.00 × 2, 0.99 × 3 and minority 0.97, 0.14, 0.09, 0.05, 0.04; Fe2, majority 1.00 × 2, 0.99 × 3 and minority 0.93, 0.15, 0.11, 0.04 × 2; Fe3, majority 1.00 × 3, 0.99 × 2 and minority 0.98, 0.15, 0.08, 0.05, 0.04; Fe4, majority 1.00 × 2, 0.99 × 3 and minority 0.96, 0.15, 0.09, 0.04 × 2. Other sites are left out.", "The electrons with a U may settle in several states, and this is the lowest that a search found in this cell.", "Whether the band gap is direct is left open, since the calculated cell, of 84 atoms, is nearly 44 copies of a smaller one, whose bands it folds together."]}, "run_times": {"relaxation_and_ground_state": ["The learned potential PET-OMat, first guess at the structure, which DFT may not use (42 atoms): 9 s on 4 vCPUs (Intel Xeon).", "r²SCAN+U single point, 2 runs (42 atoms, 24 k-points, spin-polarised): 1.9 to 3.7 min each on 4 vCPUs.", "r²SCAN+U single point (42 atoms, 128 k-points, spin-polarised): 9 s on one H100 GPU.", "r²SCAN+U single point, 70 runs: from 28 s (84 atoms, 8 k-points, spin-polarised, light settings) to 5.1 min (84 atoms, 56 k-points, spin-polarised) on 16 vCPUs (AMD EPYC), summing to 2.0 h.", "r²SCAN+U search for the lowest filling of the orbitals, with its SCF unconverged (42 atoms, 8 k-points, spin-polarised, light settings): 11 min on 4 vCPUs (Intel Xeon 6975P-C).", "r²SCAN+U relaxation (42 atoms, 60 k-points, spin-polarised, 7 steps): 10 s on one H100 GPU.", "r²SCAN+U relaxation, 2 runs (spin-polarised, 7 steps): 90 s (42 atoms, 24 k-points) and 4.8 min (84 atoms, 12 k-points) on 16 vCPUs (AMD EPYC).", "r²SCAN+U search for the lowest filling of the orbitals (84 atoms, 4 k-points, spin-polarised, light settings): 3.3 min on 16 vCPUs (AMD EPYC).", "r²SCAN+U single point with band energies, 2 runs (84 atoms, 56 k-points, spin-polarised): 3.7 min (bands at 46 k-points) and 6.1 min (bands at 84 k-points) on 16 vCPUs (AMD EPYC).", "Together these used 38 vCPU-hours and 19 s of an H100."]}}